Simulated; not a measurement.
{"formula": "UMo5O16", "space_group": "P2", "property": "a calculation that gave no result", "of": {"calculation": "a slab", "settings": {"faces": 3, "most_electrons": 3000, "hybrid_electrons": 1650, "states": true, "thickness": 12, "hybrid": true}, "face": "(0 1 0)"}, "method": {"name": "a slab, for the crystal as relaxed in r²SCAN+U (U = 1 eV on uranium and 2.7 eV on Mo)", "program": "dft"}, "notes": ["The remaining notes are on the crystal's structure and ground state.", "The ground state's moments on uranium are the spins alone, without the orbital moments that spin–orbit coupling brings. The real moments on uranium, and their order, may be quite different, or they may vanish.", "The gap in r²SCAN+U may be too narrow, but a U on Mo or W can also open a gap in a crystal that is really a metal.", "r²SCAN+U can choose the wrong magnetic order, or give one to a crystal that really has none."], "structure": {"cell": {"a": 7.201, "b": 4.122, "c": 9.889, "beta": 91.48}, "sites": [["U", "1a", 0, 0.002, 0], ["Mo", "1c", 0.5, 0.1079, 0], ["Mo", "2e", 0.2541, 0.1007, 0.3224], ["Mo", "2e", 0.2431, 0.9016, 0.6857], ["O", "1a", 0, 0.5019, 0], ["O", "1c", 0.5, 0.52, 0], ["O", "2e", 0.0062, 1.0015, 0.2472], ["O", "2e", 0.1905, 1.0106, 0.4948], ["O", "2e", 0.2525, 0.5141, 0.3173], ["O", "2e", 0.2407, 0.4908, 0.6813], ["O", "2e", 0.2876, 0.0204, 0.1213], ["O", "2e", 0.2873, -0.0001, 0.8774], ["O", "2e", 0.501, 0.0124, 0.3463]], "relaxed_in": "r²SCAN+U (U = 1 eV on uranium and 2.7 eV on Mo)", "starting_structure": "a measured one from the Crystallography Open Database"}, "ground_state": {"method": "r²SCAN+U", "program": "dft", "energy_above_hull_meV_per_atom": 0, "magnetic_order": "antiferromagnetic"}, "notes_on_the_results": {"notes": ["The slab of (0 1 0) gave no values. A run needed more time or memory than it was given."]}, "run_times": {"this_calculation": ["The learned potential PET-OMat, first guess at the structure, which DFT may not use (44 atoms): 11 s on 4 vCPUs (AMD EPYC).", "The learned potential PET-OMat, screening and relaxations of candidate slabs, 4 runs: from 2.1 min (at most 96 atoms, 1 face) to 13 min (at most 200 atoms, 8 faces) on 16 vCPUs (Intel Xeon), summing to 26 min.", "r²SCAN+U single point, with its SCF unconverged, 2 runs (6 k-points, spin-polarised, cell with vacuum): 74 min (132 atoms) and 4.0 h (220 atoms) on 32 vCPUs (Intel Xeon).", "r²SCAN+U single point, out of memory, 3 runs (spin-polarised, cell with vacuum): from 17 s (220 atoms, 24 k-points) to 70 s (132 atoms, 48 k-points) on 32 vCPUs (Intel Xeon), summing to 2.0 min.", "r²SCAN+U single point, 2 runs (6 k-points, spin-polarised, cell with vacuum): 3.6 h (220 atoms) and 19 h (132 atoms) on 32 vCPUs (Intel Xeon).", "r²SCAN+U single point, 4 runs (spin-polarised): from 64 s (44 atoms, 24 k-points) to 15 min (88 atoms, 9 k-points, cell with vacuum) on 16 vCPUs (Intel Xeon), summing to 19 min.", "r²SCAN+U relaxation in a fixed cell, 2 runs (spin-polarised): 41 min (44 atoms, 3×3×3 k-mesh, 12 steps) and 2.2 h (88 atoms, 6 k-points, cell with vacuum, 25 steps) on 16 vCPUs (Intel Xeon).", "r²SCAN+U single point with band energies (44 atoms, 15 k-points, bands at 1 k-point, spin-polarised): 47 s on 16 vCPUs (Intel Xeon).", "HSE06 single point with band energies, 2 runs (44 atoms, 15 k-points, bands at 4 k-points, spin-polarised): 10 to 19 min each on 32 vCPUs (Intel Xeon).", "PBEsol+U single point, 2 runs (44 atoms, 6 k-points, spin-polarised): 39 to 67 s each on 4 vCPUs (AMD EPYC).", "PBEsol+U search for the lowest filling of the orbitals (44 atoms, 6 k-points, spin-polarised, light settings): 14 min on 4 vCPUs (AMD EPYC).", "Together these used 968 vCPU-hours."]}}